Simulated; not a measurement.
{"formula": "Ba2Rh3InSn4", "space_group": "P-4m2", "property": "electric field gradients and quadrupole couplings", "method": {"name": "r²SCAN", "program": "our DFT code", "known_error": "In our tests on 74 crystals, 83 quadrupole couplings of various elements lay typically 10% from the measured ones, and within 25% four times in five, though small ones can be far off."}, "notes": ["The gradients are for atoms at rest. Vzz is the tensor's principal value of largest size. A coupling is the size of eQVzz/h, for the isotope's tabulated quadrupole moment Q (Stone, IAEA, INDC(NDS)-0833, 2021). A site's number counts its element's sites in the structure's order.", "Spin–orbit coupling is left out, which can move the gradients at and beside In and Sn. In our tests it moved some heavy elements' by next to nothing, and Bi's in Bi₂Se₃ by over half."], "caution": "Some of these results are doubtful; see the notes after them.", "values": {"sites": {"Ba": {"Vzz_1e21_V_per_m2": 4.32, "asymmetry": 0.76, "isotope": "137Ba", "quadrupole_coupling_size_MHz": 24.6, "highest_NQR_line_MHz": 13.4}, "Rh1": {"Vzz_1e21_V_per_m2": 2.21, "asymmetry": 0.0}, "Rh2": {"Vzz_1e21_V_per_m2": -2.79, "asymmetry": 0.59}, "In": {"Vzz_1e21_V_per_m2": -6.08, "asymmetry": 0.0, "Vzz_axis": "along c", "isotope": "115In", "quadrupole_coupling_size_MHz": 114, "highest_NQR_line_MHz": 18.9}, "Sn1": {"Vzz_1e21_V_per_m2": -7.09, "asymmetry": 0.0}, "Sn2": {"Vzz_1e21_V_per_m2": -7.35, "asymmetry": 0.0}, "Sn3": {"Vzz_1e21_V_per_m2": -2.98, "asymmetry": 0.9}}}, "structure": {"cell": {"a": 4.686, "c": 11.242}, "sites": [["Ba", "2g", 0, 0.5, 0.2543], ["Rh", "1a", 0, 0, 0], ["Rh", "2g", 0, 0.5, 0.6174], ["In", "1b", 0.5, 0.5, 0], ["Sn", "1c", 0.5, 0.5, 0.5], ["Sn", "1d", 0, 0, 0.5], ["Sn", "2g", 0, 0.5, 0.8561]], "relaxed_in": "r²SCAN", "starting_structure": "a calculated one from the Alexandria database"}, "ground_state": {"method": "r²SCAN", "program": "our DFT code", "energy_above_hull_meV_per_atom": 96, "magnetic_order": "none"}, "repeats": [{"of": "a calculation of field gradients", "report": ["Electric field gradients at In, by VASP in r²SCAN, for the crystal at rest. Vzz is the tensor's principal value of largest size, in 10²¹ V/m², and η its asymmetry. C_Q is the size of eQVzz/h, for ¹¹⁵In, which has spin 9/2 and Q = +772 mb. Every atom is held where it was in our DFT code's calculation of the field gradients.", "In: Vzz = −6.42 along c and η = 0, so ¹¹⁵In has C_Q = 120 MHz and its highest NQR line at 20.0 MHz.", "Vzz at other sites: Ba +4.21, Rh1 +1.64, Rh2 −2.65, Sn1 −7.14, Sn2 −7.38, Sn3 −2.47.", "Spin–orbit coupling is left out, which can move the gradients at and beside In and Sn.", "In our tests in r²SCAN, gradients of over 10²¹ V/m² differed between the two codes by 2.5% in the median, and by 14% or more at one site in ten.", "The number of sites follows from the structure, which the repeat holds, so it isn't checked."]}], "notes_on_the_results": {"notes": ["By Löwdin's projections, In's p orbital along the axis of Vzz holds 0.75 electrons, and the two across it 0.69 each on average. These counts move charge from anions to cations, so they compare only between sites with like neighbours, and to about 0.03 electron. In our tests an imbalance of under 0.2 electron followed the gradient poorly.", "At Ba, Rh1, Rh2, Sn1, Sn2 and Sn3, a coarser mesh of k-points may change the gradient by up to a quarter, or by 0.04 × 10²¹ V/m² where it is small.", "Where the asymmetry is near 1, Vzz's sign and axis say little."]}, "run_times": {"this_property": ["Our DFT code, r²SCAN single point with electric field gradients, 2 runs (10 atoms): 14 s (768 k-points) and 21 s (1,620 k-points) on 16 vCPUs (AMD EPYC).", "Our DFT code, r²SCAN single point (10 atoms, 384 k-points): 52 s on 4 vCPUs (Intel Xeon).", "Together these used 13 vCPU-minutes."]}}